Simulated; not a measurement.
{"formula": "Co2Si(P2O7)2", "space_group": "C2/c", "property": "magnetic ground state among collinear orders", "method": {"name": "r²SCAN+U (U = 2.3 eV on Co)", "program": "dft", "known_error": "On oxides and halides with a U in our tests, it told rightly whether a magnet has a net moment or is an antiferromagnet in 158 of 184, missed measured ordered moments by 0.3 μB on average, and gave an order to 10 of 11 that really have none. Its competing phases and elements may have used one too. Put on one zero, their energies agreed within 0.13 meV per atom in nine of ten, but about one magnetic run in fifty ended in another state."}, "notes": ["The moments are spins alone, and a site's is that within a sphere whose radius is about 0.4 of its atom's shortest bond.", "A label such as O7 counts that element's sites, in the structure's order.", "In our tests on oxides, the gap in r²SCAN with a U missed measured ones by 0.5 eV on average, and was about as often too wide as too narrow."], "caution": "Some of these results are doubtful; see the notes after them.", "values": {"magnetic_order": "antiferromagnetic", "kind_of_order_is_decided_in_this_method": true, "net_moment_μB_per_formula_unit": 0.0, "site_moments_μB": {"Co": [2.6, -2.6], "O7": [0.04, -0.04]}, "list_of_orders": [{"order": "spins opposed in none of the Co–Co pairs at 3.38 Å, all at 3.82 Å and all at 8.37 Å", "energy_meV_per_magnetic_atom": -1.4}, {"order": "the ground state's order (spins opposed in none of the Co–Co pairs at 3.38 Å, all at 3.82 Å and none at 8.37 Å)", "energy_meV_per_magnetic_atom": -1.4}, {"order": "spins opposed in all of the Co–Co pairs at 3.38 Å, all at 3.82 Å and none at 8.37 Å", "energy_meV_per_magnetic_atom": -1.1}, {"order": "spins opposed in all of the Co–Co pairs at 3.38 Å, all at 3.82 Å and all at 8.37 Å", "energy_meV_per_magnetic_atom": -1.1}, {"order": "parallel spins", "energy_meV_per_magnetic_atom": 0}]}, "structure": {"cell": {"a": 16.95, "b": 4.956, "c": 12.269, "beta": 103.25}, "sites": [["Co", "8f", 0.2466, 0.1489, 0.1305], ["Si", "4e", 0, 0.8418, 0.25], ["P", "8f", 0.1249, 0.3658, 0.6339], ["P", "8f", 0.1359, 0.1682, 0.414], ["O", "8f", 0.0445, 0.3488, 0.6762], ["O", "8f", 0.0644, 0.0321, 0.33], ["O", "8f", 0.094, 0.2194, 0.516], ["O", "8f", 0.1426, 0.3449, 0.1179], ["O", "8f", 0.1538, 0.4311, 0.3663], ["O", "8f", 0.1924, 0.1962, 0.7039], ["O", "8f", 0.2048, 0.0269, 0.953]], "relaxed_in": "r²SCAN+U (U = 2.3 eV on Co)", "starting_structure": "a measured one from the Crystallography Open Database"}, "ground_state": {"method": "r²SCAN+U", "program": "dft", "energy_above_hull_meV_per_atom": 0}, "notes_on_the_results": {"notes": ["By their coarse meshes of k-points, the list's energies can be several meV off.", "Spins are parallel out to 3.38 Å, and opposed in all of the Co–Co pairs at 3.82 Å and in none at 4.96 Å. The spins form (001) layers 2.9 to 3.1 Å apart, two up and two down.", "This is the lowest state found from 14 collinear starts. The list's distances and energies, per Co, are from rougher runs with fewer k-points, on the structure relaxed from parallel spins. With the full k-points, and relaxed only where that promised a gain, this state lies 1.4 meV per Co below parallel spins. Relaxing this order promised next to no gain, so its structure is the one to which the parallel start relaxed. The list leaves out further states, from −0.7 up.", "The electrons with a U may settle in several states, and this is the lowest that a search found in this cell."]}}